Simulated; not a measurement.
{"material": "amorphous SiO₂/largely crystalline HfO₂ with an oxide layer of Pb", "family": "dipole layers between amorphous silica and largely crystalline hafnia", "design": {"dopant": "Pb", "codopant": null, "share": 50}, "added_cations_1e14_per_cm2": {"Pb": 7.26}, "method": "Learned potentials made this structure. NEP89 quenched the two films, and PET-MAD relaxed them, and then, with every mass set to 25 u, melted the middle of the stack at 5000 K, held it at 3200 K for 4.5 ps, cooled it to 1400 K in 9 ps and then to 100 K, and relaxed it. r²SCAN at 500 eV (PAW, Γ point, dipole correction) then relaxed it for up to 12 steps, towards 0.12 eV/Å. Atoms tagged 0 stayed where the potentials put them, and those tagged 2 moved as one body. The undoped stacks' and crystalline oxides' values were calculated beforehand in the DFT code, with the same PAW files. A threshold shift is the vacuum step of a blank, which is the same stack with a layer of HfO₂, less this stack's.", "check_against_measurements": "This method missed its check: for six elements, differences between mean shifts were 0.32 V off, where 0.25 was allowed and predicting no change gives 0.44. That supports a large change's direction, and not its size. The other quantities are unchecked. No measured shift was compared for Pb.", "limits": "There is no silicon channel, gate metal or fixed charge, and the layer was put at the interface by hand. The potentials have no explicit long-range electrostatics. PET-MAD's energies favour large dipoles more than r²SCAN's do, so it probably exaggerates differences between layers. The slab's free faces can set its gap. The melt's height is fixed by an assumed volume for each oxide, which the added thickness mostly repeats.", "note": "This is one small glass. Its step scatters from glass to glass by 0.6 to 1.2 V, depending on the layer, so only the mean of many is a prediction. A state's shares are as the DFT code divides it among the atoms, and another division would give other shares.", "zero_of_the_shifts": "The blank only adds HfO₂ to HfO₂, which should shift nothing, yet its vacuum step lies 0.26 ± 0.05 V from that of the stack with no layer, for an unknown cause. So the zero of these shifts is unsure by about that much, and those from the blank were mostly more negative than the measured ones.", "threshold_shift_of_all_cells_V": {"mean": -0.876, "standard_error": 0.071, "cells": 128, "mean_from_the_stack_with_no_layer": -0.611}, "r2SCAN": {"vacuum_step_hafnia_less_silica_eV": -0.478, "slab_gap_eV": 3.262, "highest_filled_state_shares": {"Si": 0.0, "O": 0.8, "Hf": 0.04, "Pb": 0.16}, "lowest_empty_state_shares": {"Si": 0.01, "O": 0.39, "Hf": 0.02, "Pb": 0.58}, "threshold_shift_V": -1.317, "largest_force_left_eV_per_angstrom": 0.068, "dopants": {"Pb": {"effective_coordination_number": 3.08, "oxygen_bond_angstrom": 2.29, "share_of_its_oxygens_on_Si": 0.21, "share_of_its_oxygens_on_Hf": 0.79}}, "Si_O_Si_bridges": 46, "oxygens_on_one_Si": 4, "O_O_bonds": 0}, "structure_from_the_learned_potentials": {"cell_angstrom": [10.5, 10.5, 30.0], "elements": "Si O O Si O O Si O O O O O O O O O O O Si Si O Si O O O O Si Si O O Si O O Si Si O Si O Si Si O O O O Si Si O O O O O O O Si Si O O O Si Si Si O O Si O O O Si O O O Si O O O O Hf O O O O Hf O O O O Hf O O O O O O Hf O Hf O O Hf O O O O Hf Hf Hf Hf Hf O Hf Hf Hf Hf O Hf Hf Hf O Hf O O O O Hf O Hf O O O O O O O O O O Hf O O Hf O Hf O O Pb O O O Pb Pb Pb Pb Pb Pb O O O O Pb O", "tags": "0010011010001101100100001001101110110010011110000110110111001001011101011112112111121122221212222122122211212111212211221112211122121222112221121111111111111111", "positions_angstrom": [[9.808, 4.388, 6.241], [6.827, 3.411, 8.035], [9.64, 9.466, 11.819], [0.954, 9.727, 6.688], [6.502, 7.398, 5.692], [3.235, 8.518, 9.379], [2.993, 4.502, 9.441], [2.878, 5.903, 8.597], [8.494, 7.966, 9.975], [0.759, 0.532, 5.703], [5.803, 4.938, 6.244], [9.678, 7.114, 7.696], [5.473, 5.758, 12.423], [4.469, 10.117, 11.191], [9.866, 4.404, 7.856], [10.434, 6.512, 12.767], [8.402, 1.896, 12.27], [4.779, 7.23, 7.53], [6.358, 0.833, 6.676], [7.129, 2.117, 13.285], [8.28, 4.0, 5.847], [10.03, 7.358, 6.133], [0.396, 3.266, 5.748], [7.738, 0.859, 7.575], [6.358, 4.184, 10.478], [0.888, 8.255, 6.007], [6.811, 3.658, 6.438], [8.524, 9.467, 10.649], [1.792, 9.746, 11.246], [4.859, 0.7, 7.393], [10.451, 4.127, 9.322], [0.809, 9.909, 13.751], [8.131, 5.466, 11.962], [3.263, 0.778, 7.827], [5.811, 3.196, 9.32], [3.302, 4.798, 11.03], [3.914, 7.117, 8.873], [10.159, 9.804, 7.71], [5.828, 0.498, 11.175], [6.037, 6.415, 6.888], [4.265, 3.652, 8.854], [10.219, 3.852, 12.43], [5.85, 1.687, 10.013], [1.549, 3.778, 9.313], [4.128, 6.153, 11.579], [0.844, 1.93, 6.553], [7.196, 6.24, 8.046], [6.655, 10.052, 5.695], [10.175, 5.834, 5.566], [0.418, 1.357, 11.956], [10.186, 5.414, 10.291], [2.39, 1.992, 7.116], [8.176, 8.26, 18.8], [3.122, 9.841, 10.324], [7.415, 8.677, 6.09], [7.02, 9.896, 11.053], [9.66, 2.91, 10.096], [3.068, 0.716, 9.425], [9.21, 0.554, 8.222], [8.287, 7.394, 8.465], [9.768, 2.45, 11.64], [6.299, 2.237, 5.832], [8.869, 8.301, 5.445], [0.555, 10.205, 12.204], [10.222, 1.77, 7.753], [4.788, 6.724, 10.186], [5.962, 1.169, 12.664], [6.668, 4.789, 11.936], [7.6, 8.695, 7.732], [9.028, 0.242, 9.77], [2.43, 9.941, 7.356], [9.76, 5.425, 11.873], [8.059, 5.584, 18.898], [2.87, 0.305, 20.77], [6.326, 5.545, 20.878], [6.324, 9.066, 24.543], [6.414, 4.247, 19.247], [0.892, 0.396, 18.776], [2.825, 9.069, 24.545], [1.165, 3.068, 18.62], [9.797, 8.078, 20.68], [9.851, 9.532, 19.086], [9.837, 0.281, 20.863], [4.57, 6.663, 22.541], [6.178, 8.995, 17.14], [6.126, 8.077, 20.244], [4.568, 2.666, 24.117], [9.822, 6.627, 24.502], [1.072, 9.388, 22.732], [2.822, 3.814, 24.555], [9.902, 2.804, 20.547], [6.32, 1.373, 24.488], [2.848, 5.517, 20.902], [2.822, 0.003, 23.012], [1.064, 1.418, 22.532], [6.324, 0.004, 23.015], [4.568, 1.413, 22.532], [3.104, 4.214, 17.118], [9.823, 0.008, 23.018], [9.824, 9.071, 24.55], [9.779, 5.545, 20.828], [4.573, 9.386, 22.726], [8.072, 1.417, 22.536], [4.574, 7.92, 24.122], [1.103, 1.601, 20.36], [8.101, 1.676, 20.434], [1.07, 2.666, 24.122], [2.804, 4.264, 19.264], [6.317, 3.814, 24.545], [1.038, 6.976, 20.348], [8.094, 6.94, 20.398], [9.786, 4.273, 19.135], [8.075, 7.92, 24.122], [9.598, 9.502, 16.914], [6.32, 5.254, 23.021], [2.821, 5.255, 23.028], [4.597, 1.605, 20.442], [2.794, 2.802, 20.634], [1.073, 7.922, 24.127], [9.82, 1.375, 24.493], [4.565, 5.741, 18.842], [2.918, 7.996, 20.303], [6.145, 4.18, 17.025], [9.822, 5.257, 23.028], [8.075, 6.666, 22.54], [1.199, 3.822, 16.512], [6.313, 0.272, 20.893], [6.343, 2.809, 20.707], [8.073, 4.14, 22.735], [8.076, 9.388, 22.73], [1.088, 5.508, 18.931], [2.822, 6.627, 24.498], [8.041, 3.08, 18.886], [2.818, 1.372, 24.483], [1.071, 4.141, 22.74], [6.325, 6.624, 24.493], [6.479, 9.661, 18.972], [9.787, 4.179, 17.001], [4.568, 4.137, 22.73], [8.07, 2.668, 24.122], [9.82, 3.817, 24.554], [4.534, 6.893, 20.517], [4.608, 3.122, 18.939], [1.068, 6.668, 22.544], [1.982, 3.335, 13.46], [7.497, 1.999, 14.841], [1.335, 2.236, 15.403], [0.858, 8.207, 18.743], [8.034, 7.976, 16.576], [4.581, 5.804, 16.605], [2.693, 9.513, 18.579], [1.575, 7.278, 13.997], [7.961, 4.226, 15.626], [10.006, 0.543, 15.344], [6.647, 3.659, 13.094], [8.1, 0.352, 18.911], [1.537, 4.96, 14.891], [4.976, 0.582, 18.68], [4.845, 2.133, 16.912], [3.161, 7.029, 12.454]]}, "structure_after_r2SCAN": {"cell_angstrom": [10.5, 10.5, 30.0], "elements": "Si O O Si O O Si O O O O O O O O O O O Si Si O Si O O O O Si Si O O Si O O Si Si O Si O Si Si O O O O Si Si O O O O O O O Si Si O O O Si Si Si O O Si O O O Si O O O Si O O O O Hf O O O O Hf O O O O Hf O O O O O O Hf O Hf O O Hf O O O O Hf Hf Hf Hf Hf O Hf Hf Hf Hf O Hf Hf Hf O Hf O O O O Hf O Hf O O O O O O O O O O Hf O O Hf O Hf O O Pb O O O Pb Pb Pb Pb Pb Pb O O O O Pb O", "tags": "0010011010001101100100001001101110110010011110000110110111001001011101011112112111121122221212222122122211212111212211221112211122121222112221121111111111111111", "positions_angstrom": [[9.808, 4.388, 6.241], [6.827, 3.411, 8.035], [9.59, 9.421, 11.833], [0.954, 9.727, 6.688], [6.502, 7.398, 5.692], [3.248, 8.516, 9.351], [3.002, 4.51, 9.437], [2.878, 5.903, 8.597], [8.483, 7.944, 9.974], [0.759, 0.532, 5.703], [5.803, 4.938, 6.244], [9.678, 7.114, 7.696], [5.512, 5.711, 12.406], [4.423, 10.116, 11.184], [9.866, 4.404, 7.856], [10.522, 6.378, 12.821], [8.351, 1.893, 12.085], [4.779, 7.23, 7.53], [6.358, 0.833, 6.676], [7.177, 2.033, 13.205], [8.28, 4.0, 5.847], [10.03, 7.358, 6.133], [0.396, 3.266, 5.748], [7.738, 0.859, 7.575], [6.381, 4.11, 10.515], [0.888, 8.255, 6.007], [6.811, 3.658, 6.438], [8.499, 9.444, 10.644], [1.722, 9.694, 11.136], [4.859, 0.7, 7.393], [10.468, 4.116, 9.317], [0.902, 9.82, 13.675], [8.177, 5.384, 12.002], [3.263, 0.778, 7.827], [5.811, 3.181, 9.322], [3.334, 4.815, 11.019], [3.914, 7.117, 8.873], [10.159, 9.804, 7.71], [5.798, 0.471, 11.129], [6.037, 6.415, 6.888], [4.265, 3.652, 8.854], [10.26, 3.759, 12.379], [5.815, 1.65, 9.961], [1.569, 3.773, 9.306], [4.194, 6.16, 11.552], [0.844, 1.93, 6.553], [7.196, 6.24, 8.046], [6.655, 10.052, 5.695], [10.175, 5.834, 5.566], [0.385, 1.273, 11.932], [10.199, 5.385, 10.301], [2.39, 1.992, 7.116], [9.193, 8.015, 18.342], [3.092, 9.823, 10.301], [7.415, 8.677, 6.09], [6.98, 9.862, 10.997], [9.707, 2.861, 10.036], [3.052, 0.714, 9.419], [9.21, 0.554, 8.222], [8.287, 7.394, 8.465], [9.782, 2.401, 11.58], [6.299, 2.237, 5.832], [8.869, 8.301, 5.445], [0.535, 10.122, 12.167], [10.222, 1.77, 7.753], [4.837, 6.704, 10.143], [5.94, 1.159, 12.603], [6.71, 4.717, 11.976], [7.6, 8.695, 7.732], [9.022, 0.209, 9.761], [2.43, 9.941, 7.356], [9.817, 5.328, 11.899], [9.069, 5.35, 18.389], [3.891, 0.061, 20.226], [7.349, 5.309, 20.368], [7.354, 8.825, 24.028], [7.411, 4.005, 18.738], [1.88, 0.155, 18.237], [3.856, 8.827, 24.03], [2.184, 2.819, 18.11], [10.831, 7.824, 20.205], [10.872, 9.25, 18.631], [10.858, 0.032, 20.351], [5.6, 6.422, 22.025], [7.19, 8.655, 16.658], [7.135, 7.842, 19.739], [5.598, 2.424, 23.602], [10.852, 6.386, 23.986], [2.102, 9.146, 22.216], [3.852, 3.572, 24.039], [10.917, 2.554, 20.038], [7.35, 1.131, 23.972], [3.876, 5.277, 20.389], [3.852, -0.238, 22.496], [2.094, 1.176, 22.017], [7.354, -0.238, 22.5], [5.598, 1.171, 22.016], [4.048, 4.087, 16.591], [10.853, -0.234, 22.502], [10.854, 8.829, 24.034], [10.79, 5.302, 20.325], [5.603, 9.144, 22.21], [9.102, 1.175, 22.02], [5.604, 7.678, 23.606], [2.12, 1.362, 19.835], [9.114, 1.428, 19.911], [2.1, 2.424, 23.606], [3.828, 4.034, 18.755], [7.347, 3.573, 24.029], [2.075, 6.73, 19.848], [9.104, 6.685, 19.908], [10.794, 4.041, 18.661], [9.105, 7.678, 23.607], [10.572, 9.155, 16.452], [7.35, 5.012, 22.505], [3.851, 5.013, 22.512], [5.613, 1.363, 19.917], [3.803, 2.562, 20.121], [2.103, 7.68, 23.611], [10.85, 1.133, 23.977], [5.578, 5.499, 18.346], [3.943, 7.761, 19.786], [7.116, 4.006, 16.576], [10.852, 5.016, 22.513], [9.106, 6.424, 22.024], [2.176, 3.562, 16.043], [7.354, 0.028, 20.363], [7.356, 2.563, 20.187], [9.103, 3.898, 22.219], [9.106, 9.147, 22.214], [2.099, 5.263, 18.444], [3.852, 6.385, 23.983], [9.055, 2.837, 18.36], [3.848, 1.131, 23.967], [2.101, 3.899, 22.224], [7.355, 6.382, 23.977], [7.507, 9.412, 18.462], [10.801, 4.024, 16.545], [5.598, 3.895, 22.214], [9.1, 2.426, 23.606], [10.85, 3.575, 24.039], [5.555, 6.659, 20.013], [5.605, 2.88, 18.43], [2.098, 6.427, 22.029], [2.492, 2.883, 12.966], [7.668, 1.731, 14.686], [2.221, 1.918, 15.005], [1.885, 7.956, 18.239], [9.018, 7.596, 16.128], [5.592, 5.629, 16.102], [3.716, 9.28, 18.051], [1.804, 6.954, 14.007], [8.921, 3.919, 15.274], [10.628, 0.519, 15.406], [6.671, 3.591, 13.151], [9.135, 0.108, 18.369], [2.296, 4.623, 14.309], [6.014, 0.33, 18.154], [5.747, 1.85, 16.354], [3.248, 7.133, 12.341]]}, "run_times": ["melt and quench of 2 cells with the learned potential PET-MAD, 64 runs (160 atoms): 1,930 to 5,071 s each on 4 vCPUs (AMD EPYC, Intel Xeon).", "r²SCAN relaxation, 128 runs (160 atoms): 90 to 915 s each on 16 vCPUs (AMD EPYC, Intel Xeon).", "HSE06 single point, 4 runs (160 atoms): 415 to 471 s each on 16 vCPUs (AMD EPYC)."]}